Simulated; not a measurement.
{"material": "amorphous Nb₅₅Ti₂₄Hf₂₁ oxide", "family": "optical oxide films and glasses", "design": {"base": "Nb", "second": "Hf", "second_percent": 21, "third": "Ti", "third_percent": 24, "fourth": null, "fourth_percent": 0}, "nominal_atomic_percent": {"Hf": 6.41, "Nb": 16.79, "O": 69.47, "Ti": 7.33}, "method": "One cell of this glass, which learned potentials quenched from the melt and DFT then relaxed. One cell's values scatter about the glass's. Springs kept the hot anions from pairing. So fast a quench leaves more disorder than a real glass has, and the composition may really crystallise or unmix. VASP then calculated the cells in r²SCAN+rVV10 at one k-point, without spin. A cell counts as relaxed if no force is over 0.15 eV/Å. A learned potential proposes how the ions follow a strain or a field, and directions in which it slides are pinned. That can leave one cell's modulus a fifth too high. The moduli are Voigt's averages, an upper bound. Neighbours are counted within 1.32 times the cation's usual distance to its three nearest anions, and their means are over the cations. The mean bond length averages each kind of bond's median. The formation energy is from the elements' crystals and molecules, whose runs had their own cutoff and k-meshes, with no correction. The electrons' responses are plain r²SCAN's. The spectrum is of independent electrons on a finer mesh, with the empty bands raised by HSE06's shift. Tauc's line is fitted where α is 30,000 to 200,000 per cm, and no gap is given where it ends well below the cells' lowest transitions. The index is at 633 nm, from ε∞ in a finite field, with that spectrum's dispersion.", "check_against_measurements": {"summary": "Against measurements on dense films and bulk glasses of oxides and oxynitrides, this method's mean error, and its root-mean-square error in a change, were: density 1% low and 5% (45 cases); Young's modulus 18% low and 21% (29 cases); index 1% high and 3% (34 cases); dielectric constant κ 3% low and 37% (76 cases); Tauc gap 13% low and 23% (31 cases, and 1 with no value). Over amorphous materials of all sorts, they were 1% high and 2% for 50 bond lengths, and 1% high and 13% for 53 coordination numbers. No formation energy or thermal conductivity was compared.", "properties": {"density": {"bar": "met", "least_change_taken_as_resolved": "12%"}, "Young's modulus": {"bar": "missed, with an error in a change of 21% (23% among films), against a bar of 11% and 64% for predicting no change", "least_change_taken_as_resolved": "26%"}, "refractive index": {"bar": "missed, with an error in a change of 4.1% among films, against a bar of 3.5% and 19% for predicting no change", "least_change_taken_as_resolved": "7%"}, "dielectric constant κ": {"bar": "missed, with an error in a change of 37% (45% among films), against a bar of 15% and 90% for predicting no change", "least_change_taken_as_resolved": "57%"}, "Tauc gap": {"bar": "missed, with an error in a change of 23%, against a bar of 9% and 39% for predicting no change", "least_change_taken_as_resolved": "26%"}, "mean bond length": {"bar": "missed, with an error in a change of 2.7% among films, against a bar of 2% and 22% for predicting no change", "least_change_taken_as_resolved": "4%"}, "mean coordination number": {"bar": "missed, with an error in a change of 13% (15% among films), against a bar of 10% and 69% for predicting no change", "least_change_taken_as_resolved": "17%"}}}, "atoms_in_the_cell": {"Hf": 6, "Nb": 18, "O": 71, "Ti": 7}, "density_g_per_cm3": 5.123, "youngs_modulus_gpa": 82.574, "mean_coordination": 5.806, "mean_bond_length_angstrom": 1.988, "formation_energy_ev_per_atom": -3.091, "static_dielectric_constant": 25.098, "refractive_index": 2.214, "tauc_gap_ev": 4.248, "bulk_modulus_gpa": 63.949, "shear_modulus_gpa": 32.135, "electronic_dielectric_constant": 4.656, "hse06_gap_between_levels_at_gamma_ev": 4.145, "failures": [], "structure_from_the_learned_potential": {"cubic_cell_side_angstrom": 11.212, "positions_angstrom": {"Hf": [[4.128, 1.908, 10.21], [2.102, 7.067, 11.108], [0.65, 9.5, 2.496], [8.765, 9.242, 7.673], [2.406, 3.104, 5.13], [5.28, 4.956, 0.051]], "Nb": [[3.288, 5.481, 2.659], [4.924, 1.312, 5.312], [2.675, 8.125, 7.822], [9.293, 10.42, 4.494], [2.985, 0.418, 2.358], [8.228, 5.935, 1.372], [3.299, 4.375, 8.143], [9.164, 9.108, 10.963], [8.188, 2.691, 4.161], [5.738, 9.824, 0.917], [10.794, 2.595, 7.006], [11.199, 7.838, 5.26], [3.648, 8.818, 4.231], [8.683, 3.445, 9.838], [8.99, 5.561, 6.687], [6.291, 7.157, 8.283], [2.513, 0.679, 7.905], [0.167, 4.519, 0.889]], "O": [[1.453, 11.191, 1.516], [5.658, 8.265, 4.521], [4.869, 9.078, 10.834], [10.779, 0.201, 3.479], [5.507, 0.534, 9.892], [8.057, 11.085, 8.527], [4.616, 7.91, 8.054], [7.741, 9.546, 4.044], [4.293, 4.102, 1.977], [9.904, 5.175, 1.846], [3.7, 3.979, 9.999], [8.851, 7.308, 0.322], [0.849, 5.622, 10.678], [3.804, 1.493, 1.017], [8.232, 0.84, 3.988], [1.046, 7.763, 6.844], [6.249, 5.907, 1.559], [2.673, 6.082, 8.308], [2.311, 10.214, 3.713], [2.794, 10.08, 7.59], [9.824, 2.913, 3.357], [2.1, 8.318, 9.556], [6.914, 8.701, 6.83], [0.77, 1.06, 7.418], [4.257, 10.145, 2.148], [10.232, 9.432, 6.059], [6.322, 0.616, 1.267], [7.976, 6.615, 3.151], [7.318, 2.241, 8.597], [4.866, 1.315, 3.434], [3.127, 1.197, 5.917], [6.638, 2.436, 5.693], [6.017, 0.265, 6.587], [2.496, 0.753, 9.757], [3.996, 7.259, 3.012], [5.674, 2.948, 0.066], [8.272, 10.719, 6.176], [8.329, 1.876, 10.882], [2.192, 1.864, 3.437], [9.291, 7.265, 7.308], [8.546, 4.741, 8.396], [10.556, 4.442, 6.835], [10.271, 8.904, 3.673], [6.912, 6.016, 6.797], [5.616, 5.492, 4.297], [8.025, 4.424, 5.28], [1.606, 5.549, 1.858], [0.624, 2.885, 1.642], [3.33, 8.081, 5.797], [7.625, 10.208, 11.066], [2.543, 4.873, 4.255], [10.041, 2.481, 8.655], [10.27, 9.689, 1.042], [3.875, 2.137, 8.17], [3.766, 6.218, 0.502], [6.983, 3.069, 2.799], [0.431, 2.512, 5.041], [6.459, 8.449, 1.905], [1.373, 7.972, 3.996], [4.449, 3.231, 5.22], [1.417, 8.266, 1.225], [9.998, 9.319, 9.348], [9.172, 1.984, 6.199], [5.833, 5.924, 9.598], [4.789, 4.737, 7.177], [1.899, 3.585, 7.061], [4.701, 10.399, 4.93], [7.746, 4.661, 11.158], [10.226, 6.317, 5.111], [7.579, 8.184, 9.161], [10.258, 3.825, 10.736]], "Ti": [[6.213, 7.064, 3.21], [7.281, 0.663, 10.04], [6.475, 9.76, 5.455], [7.608, 1.202, 7.127], [6.029, 4.529, 5.683], [5.643, 2.133, 1.791], [0.201, 1.922, 3.263]]}}, "structure_relaxed_by_dft": {"cubic_cell_side_angstrom": 11.095, "positions_angstrom": {"Hf": [[4.177, 1.723, 10.003], [2.627, 7.524, 0.019], [0.575, 9.535, 2.552], [8.659, 9.153, 7.595], [2.304, 3.215, 5.055], [5.318, 4.766, 0.069]], "Nb": [[3.548, 5.322, 2.728], [4.798, 1.29, 5.317], [2.591, 7.954, 7.717], [9.138, 10.273, 4.441], [2.995, 0.537, 2.401], [8.19, 5.777, 1.407], [3.287, 4.274, 8.096], [9.076, 8.929, 10.819], [8.128, 2.6, 4.088], [5.547, 9.793, 0.735], [10.695, 2.524, 6.797], [10.994, 7.703, 5.2], [3.506, 8.718, 4.15], [8.8, 3.458, 9.734], [8.881, 5.46, 6.542], [6.218, 7.031, 8.187], [2.419, 0.631, 7.723], [0.344, 4.737, 0.915]], "O": [[1.235, 0.335, 1.763], [5.5, 8.172, 4.479], [4.39, 8.698, 10.912], [10.557, 0.153, 3.49], [5.439, 0.144, 10.071], [8.002, 11.003, 8.486], [4.528, 7.783, 8.051], [7.583, 9.338, 4.019], [4.477, 3.878, 1.977], [9.95, 5.24, 1.935], [3.713, 3.804, 9.903], [8.744, 7.134, 0.315], [1.05, 6.134, 11.018], [3.731, 1.414, 0.921], [7.99, 0.766, 3.921], [0.968, 7.553, 6.754], [6.192, 5.93, 1.526], [2.624, 5.964, 8.256], [2.288, 10.24, 3.724], [2.743, 9.951, 7.439], [9.711, 2.778, 3.251], [1.984, 8.332, 9.393], [6.771, 8.616, 6.818], [0.639, 0.941, 7.28], [4.209, 10.098, 2.088], [10.122, 9.353, 5.996], [6.313, 0.537, 1.375], [7.896, 6.595, 3.144], [7.022, 2.143, 8.604], [4.727, 1.324, 3.394], [2.957, 1.219, 5.769], [6.509, 2.418, 5.667], [5.883, 0.249, 6.602], [2.432, 0.772, 9.583], [3.924, 7.251, 2.871], [5.724, 2.725, 11.08], [8.121, 10.615, 6.119], [8.438, 1.857, 10.769], [2.192, 2.121, 3.301], [9.174, 7.201, 7.088], [8.393, 4.668, 8.264], [10.465, 4.388, 6.789], [10.072, 8.733, 3.617], [6.799, 5.964, 6.642], [5.431, 5.451, 4.11], [7.892, 4.382, 5.147], [1.799, 4.946, 2.114], [0.418, 2.828, 1.398], [3.257, 7.99, 5.74], [7.591, 10.079, 10.95], [2.683, 5.035, 4.401], [9.886, 2.42, 8.508], [10.247, 9.487, 0.985], [3.974, 1.96, 7.974], [3.738, 5.943, 0.631], [6.95, 3.089, 2.707], [0.381, 2.516, 4.933], [6.397, 8.516, 1.754], [1.336, 7.993, 3.984], [4.36, 3.206, 5.121], [1.807, 8.584, 1.369], [9.917, 9.192, 9.218], [9.011, 1.976, 6.07], [5.748, 5.797, 9.501], [4.745, 4.669, 7.093], [1.873, 3.423, 7.077], [4.613, 10.33, 4.87], [7.631, 4.531, 0.021], [10.126, 6.119, 4.966], [7.518, 8.042, 9.099], [10.308, 4.18, 10.456]], "Ti": [[6.19, 7.168, 3.08], [7.257, 0.715, 10.007], [6.344, 9.656, 5.421], [7.464, 1.213, 7.095], [5.908, 4.492, 5.531], [5.639, 2.104, 1.796], [0.281, 1.87, 2.912]]}}, "run_times": ["melt and quench on the learned potential PET-MAD-S 1.6 (with VASP's single points, to correct its pressure), 6 runs (98 to 102 atoms): 9,614 to 14,317 s each on 4 vCPUs (AMD EPYC).", "r²SCAN+rVV10 relaxation in VASP, 6 runs (98 to 102 atoms): 704 to 7,485 s each on 16 vCPUs (AMD EPYC).", "r²SCAN response to a field in VASP, 4 runs (98 to 102 atoms): 1,943 to 2,990 s each on 16 vCPUs (AMD EPYC).", "r²SCAN+rVV10 force constants in VASP, 4 runs (98 to 102 atoms): 644 to 1,287 s each on 16 vCPUs (AMD EPYC, Intel Xeon).", "r²SCAN+rVV10 elastic constants in VASP, 6 runs (98 to 102 atoms): 925 to 5,746 s each on 16 vCPUs (AMD EPYC, Intel Xeon).", "HSE06 levels in VASP, 4 runs (98 to 102 atoms): 232 to 409 s each on 16 vCPUs (AMD EPYC, Intel Xeon).", "r²SCAN optical spectrum in VASP, 4 runs (98 to 102 atoms): 579 to 1,600 s each on 16 vCPUs (AMD EPYC, Intel Xeon)."]}